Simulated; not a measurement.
{"formula": "Bi2O2(TeO3)", "space_group": "Aem2", "property": "point defect", "of": {"defect": "interstitial Bi"}, "method": {"name": "HSE06 supercell at one k-point, with the atoms held where r²SCAN+rVV10 left them after a search in PBEsol, and corrected for its size", "program": "VASP 6.6.1, with our DFT code for the band gap and the permittivities, and pydefect 0.10.1 for the correction", "known_error": "This sort of defect wasn't checked systematically, but donors' levels deeper than 0.1 eV were 0.3 eV from measured ones on average, and anion vacancies' 0.5 eV."}, "notes": ["Charges from +5 to +1 were calculated, in a supercell of 96 atoms whose images lie 11.5 Å apart. There, at one mean-value k-point, away from Γ, VASP relaxed 19 defect structures with PBEsol, and then, with r²SCAN+rVV10, the best at each charge that the defect held. A relaxation stops, often at its first step in the second functional, once it is predicted to gain under 4 meV more in the first or 8 meV in the second, and that gain is counted. One that runs out of steps may have up to 50 meV left. The size correction (after Kumagai and Oba) uses a static permittivity of 17 to 51 by axis.", "In such a compound of Bi, HSE06's gap may be too wide as well as too narrow, and the levels' depths err with it.", "The remaining notes are on the crystal's structure and ground state.", "Without spin–orbit coupling, a wide gap in r²SCAN+rVV10 of an oxide of Bi is typically within about 10% of the measured edge of absorption."], "caution": "Some of these results are doubtful; see the notes after them.", "structure": {"cell": {"a": 11.542, "b": 16.442, "c": 5.497}, "sites": [["Bi", "4c", 0.1208, 0.25, 0], ["Bi", "4c", 0.3763, 0.25, 0.4822], ["Bi", "8d", 0.1088, 0.085, 0.4682], ["Te", "8d", 0.3685, 0.0797, 0.9602], ["O", "4a", 0, 0, 0.2671], ["O", "4c", 0.2095, 0.25, 0.3492], ["O", "8d", 0.0186, 0.1606, 0.1884], ["O", "8d", 0.2349, 0.0454, 0.1216], ["O", "8d", 0.2965, 0.1593, 0.7682], ["O", "8d", 0.4336, 0.1449, 0.2061]], "relaxed_in": "r²SCAN+rVV10", "starting_structure": "a measured one from the Crystallography Open Database"}, "values": {"host_band_gap_eV": 3.14, "stable_charges": null, "transition_levels": [{"charges": "+5/+3", "above_valence_band_eV": null, "below_conduction_band_eV": null}, {"charges": "+3/+1", "above_valence_band_eV": null, "below_conduction_band_eV": null}, {"charges": "+1/0", "above_valence_band_eV": null, "below_conduction_band_eV": null}]}, "ground_state": {"method": "r²SCAN+rVV10", "program": "our DFT code", "energy_above_hull_meV_per_atom": 0, "magnetic_order": "none"}, "notes_on_the_results": {"notes": ["VASP then ran HSE06 on four of the defect's structures and on the perfect cell, with the atoms held. Those are the states that were stable in r²SCAN or might become so, and the hybrid hasn't tested any other charge. The valence-band top is the perfect cell's highest level, moved by r²SCAN's step from its k-point to the true top, and the gap of 3.1 eV is HSE06's by our DFT code. These values leave out spin–orbit coupling, which narrows the ground state's gap by 0.07 eV.", "The study in r²SCAN has these doubts. At a charge of +5, but for the move of the valence-band top to HSE06's, holes are bound hardly more deeply than in the perfect crystal, if at all, and may lie on the host. So that charge isn't counted. Whether a charge more positive than +3 is stable isn't known, since that turns on an energy that this method can't give. No charge more negative than +1 was calculated. The defect may rearrange again to take more carriers, so which of those are stable isn't known. The hybrid ran only on its structures, so a level beside a charge of +5 and 0 isn't settled here either.", "As the Fermi level rises through the gap, the defect's charge seems to go from +5 to +3, then +1, then 0. (+5/+3) isn't settled: at a charge of +4, the search for a trapped electron found only one that has at most a quarter of its orbital on any one atom, and whose depth this method can't give. Such a carrier can still be a small polaron that one atom shares with its neighbours. By r²SCAN or r²SCAN+rVV10, with the self-interaction taken out, most that we examined had over two thirds of their orbital on seven atoms. Whatever that state's energy, the charges +5 and +3 cross 0.65 eV above the valence-band top and 2.49 eV below the conduction-band bottom. The charge of +3 may not be stable at all, since the state at a charge of +4 may lie lower. (+3/+1) isn't settled, and came out 1.94 eV above the valence-band top and 1.20 eV below the conduction-band bottom. It takes more than one electron at once (negative U), and there the charge +2 lies 0.98 eV higher. (+1/0) isn't settled: at a charge of 0, its electron might trap itself in so polar a crystal, and no distortion that would trap it was calculated. It isn't known whether the defect can turn negative.", "Counting from the valence-band top, the study from r²SCAN+rVV10's energies, in the same gap, has (+5/+3) unsettled at 0.66 eV; (+3/+1) at 1.81 eV; (+1/0) not settled. Not all of that study's levels are settled.", "At a charge of +3, it has 5 O at 2.18 to 2.50 Å, and 2 Bi atoms have moved 0.7 Å away from it. At a charge of +1, it has 3 O at 2.10 to 2.37 Å, and one O atom has moved 1.8 Å off its site. At a charge of +5, it has 5 O at 2.21 to 2.59 Å, and one Te atom has moved 2.0 Å away from it.", "At a charge of +5, HSE06 leaves a force of 0.9 eV/Å, net of any in the perfect cell, on an atom, so that state might gain up to some tenths of an eV by relaxing.", "At a charge of +5 the correction for the cell's size is 2.0 eV. It takes the charge as a point, and hasn't been tested here at so high a charge, so what rests on that state is less sure than usual.", "Only its likeliest places were calculated, so a lower one may have been missed. At a charge of +5 it has pushed one Te so far that it may have taken that atom's site, and left that atom as the interstitial. The two may then cost less apart. Only the nearest neighbours are listed, so longer bonds may be left out."]}, "run_times": {"this_property": ["Our DFT code, r²SCAN single point (32 atoms, 24 k-points): 40 s on 4 vCPUs (Intel Xeon 6975P-C).", "Our DFT code, r²SCAN single point (32 atoms, 96 k-points): 19 s on 16 vCPUs (AMD EPYC).", "Our DFT code, r²SCAN single point with band energies, 3 runs (32 atoms): from 35 s (48 k-points, bands at 4 k-points) to 1.9 min (24 k-points, bands at 28 k-points) on 4 vCPUs, summing to 3.4 min.", "Our DFT code, HSE06 single point with band energies (32 atoms, 24 k-points, bands at 1 k-point): 2.4 min on 32 vCPUs (AMD EPYC).", "Our DFT code, r²SCAN DFPT Γ-point phonons, permittivity and Born charges with their ground state (32 atoms, 45 k-points, further k-points of its own for the field's response): 11 s on one H100 GPU.", "Our DFT code, r²SCAN DFPT Γ-point phonons with their ground state (32 atoms, 120 k-points): 6.2 min on 16 vCPUs (AMD EPYC).", "pydefect, finite-size charge corrections, 35 runs: 2 to 12 s each on 4 vCPUs, summing to 1.9 min.", "Its runs, timed or not, include those on the perfect crystal, and the semilocal search for the defect's structures."]}}